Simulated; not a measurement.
{"formula": "AuBiSb", "space_group": "C2", "property": "Bader charges", "method": {"name": "r²SCAN+rVV10, with Bader's analysis of the density", "program": "our DFT code", "known_error": "In our tests on over 100 crystals, our DFT code's and VASP's mean charges of an element differed by 0.01 e in the median, and by about 0.3 e at most, in perchlorates, where our DFT code's match a calculation with all the electrons."}, "notes": ["A Bader charge is not an oxidation state: in a salt it's usually smaller, and in an alloy it also counts how the atoms share the space.", "Our own script averages the atoms' charges, and gives any maximum of the density on a bond between two like atoms of a non-metal or metalloid to those atoms.", "Electrons between the atoms, as in an electride, count as an atom's unless the density has a maximum there.", "The values leave out spin–orbit coupling."], "caution": "The crystal's structure or ground state is in some doubt; see the notes after the results.", "values": {"mean_charges_e": {"Au": -0.5, "Bi": 0.3, "Sb": 0.21}, "mean_basin_volumes_Å3": {"Au": 26.4, "Bi": 30.1, "Sb": 28.4}}, "structure": {"cell": {"a": 7.237, "b": 7.19, "c": 7.311, "beta": 116.84}, "sites": [["Au", "4c", 0.2431, 0, 0.2316], ["Bi", "4c", 0.2352, 0.8562, 0.5921], ["Sb", "4c", 0.2215, 0.6468, 0.094]], "relaxed_in": "r²SCAN+rVV10", "starting_structure": "a calculated one, made by putting other elements into a structure from the Materials Project or the Crystallography Open Database and relaxing it with the learned potential PET-OMat"}, "ground_state": {"method": "r²SCAN+rVV10", "program": "our DFT code", "energy_above_hull_meV_per_atom": 53, "magnetic_order": "none"}, "notes_on_the_results": {"notes": ["The remaining notes are on the crystal's structure and ground state.", "The crystal lies 53 meV per atom above another structure of this formula, one from Alexandria in space group P2_13."]}, "run_times": {"this_property": ["Our DFT code, r²SCAN+rVV10 single point with Bader charges (6 atoms, 512 k-points): 14 s on 16 vCPUs (AMD EPYC)."]}}